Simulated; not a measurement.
{"material": "amorphous SiO₂/largely crystalline HfO₂ with an oxide layer of 50% Sr and 50% Zr", "family": "dipole layers between amorphous silica and largely crystalline hafnia", "design": {"dopant": "Zr", "codopant": "Sr", "share": 50}, "added_cations_1e14_per_cm2": {"Sr": 3.63, "Zr": 3.63}, "method": "Learned potentials made this structure. NEP89 quenched the two films, and PET-MAD relaxed them, and then, with every mass set to 25 u, melted the middle of the stack at 5000 K, held it at 3200 K for 4.5 ps, cooled it to 1400 K in 9 ps and then to 100 K, and relaxed it. r²SCAN at 500 eV (PAW, Γ point, dipole correction) then relaxed it for up to 12 steps, towards 0.12 eV/Å. Atoms tagged 0 stayed where the potentials put them, and those tagged 2 moved as one body. The undoped stacks' and crystalline oxides' values were calculated beforehand in the DFT code, with the same PAW files. A threshold shift is the vacuum step of a blank, which is the same stack with a layer of HfO₂, less this stack's.", "check_against_measurements": "This method missed its check: for six elements, differences between mean shifts were 0.32 V off, where 0.25 was allowed and predicting no change gives 0.44. That supports a large change's direction, and not its size. The other quantities are unchecked. Measured with Sr alone, in other stacks: the most negative of five caps of unknown dose (Kirsch et al., Applied Physics Letters, 2008), whose shifts were 0.25 to 0.6 V in size (Sivasubramani et al., VLSI Symposium 2007). No measured shift was compared for Zr.", "limits": "There is no silicon channel, gate metal or fixed charge, and the layer was put at the interface by hand. The potentials have no explicit long-range electrostatics. PET-MAD's energies favour large dipoles more than r²SCAN's do, so it probably exaggerates differences between layers. The slab's free faces can set its gap. The melt's height is fixed by an assumed volume for each oxide, which the added thickness mostly repeats.", "note": "This is one small glass. Its step scatters from glass to glass by 0.6 to 1.2 V, depending on the layer, so only the mean of many is a prediction. A state's shares are as the DFT code divides it among the atoms, and another division would give other shares.", "zero_of_the_shifts": "The blank only adds HfO₂ to HfO₂, which should shift nothing, yet its vacuum step lies 0.26 ± 0.05 V from that of the stack with no layer, for an unknown cause. So the zero of these shifts is unsure by about that much, and those from the blank were mostly more negative than the measured ones.", "threshold_shift_of_all_cells_V": {"mean": -0.602, "standard_error": 0.078, "cells": 128, "mean_from_the_stack_with_no_layer": -0.338}, "r2SCAN": {"vacuum_step_hafnia_less_silica_eV": 0.127, "slab_gap_eV": 3.493, "highest_filled_state_shares": {"O": 0.92, "Si": 0.0, "Hf": 0.04, "Sr": 0.03, "Zr": 0.0}, "lowest_empty_state_shares": {"O": 0.57, "Si": 0.41, "Hf": 0.0, "Sr": 0.0, "Zr": 0.01}, "threshold_shift_V": -1.647, "largest_force_left_eV_per_angstrom": 0.093, "dopants": {"Sr": {"effective_coordination_number": 4.5, "oxygen_bond_angstrom": 2.492, "share_of_its_oxygens_on_Si": 0.33, "share_of_its_oxygens_on_Hf": 0.47}, "Zr": {"effective_coordination_number": 5.46, "oxygen_bond_angstrom": 2.078, "share_of_its_oxygens_on_Si": 0.44, "share_of_its_oxygens_on_Hf": 0.33}}, "Si_O_Si_bridges": 43, "oxygens_on_one_Si": 9, "O_O_bonds": 0}, "structure_from_the_learned_potentials": {"cell_angstrom": [10.5, 10.5, 29.0], "elements": "O Si O Si O O O Si O O Si Si O O Si Si O Si O Si O O O O O O Si O O Si Si O Si O O O O O O O O O Si O Si Si Si Si O O O O O O O O Si Si O O O O Si Si O O Si O O O O Si O O Hf O Hf O O O O O O O Hf Hf O Hf O O O O O O O O O O O Hf O Hf O O O Hf Hf O Hf O Hf O O O O Hf O O O O O Hf Hf Hf O Hf O Hf O O O O O Hf Hf O Hf Hf Hf O Hf O Hf O O Sr O O O Zr O Zr O O O Sr Sr Zr Sr O O O Zr O", "tags": "10011010111001110001011000111001110010000001100101111000100010110011111012112111111111122212211122222221211122212221212122211111222121122221112211111111111111111111", "positions_angstrom": [[5.877, 1.199, 12.052], [8.084, 5.656, 6.538], [2.458, 1.23, 7.734], [3.371, 8.288, 13.219], [4.138, 6.301, 9.907], [4.621, 7.228, 5.443], [4.28, 3.225, 11.526], [8.967, 0.831, 7.122], [7.369, 10.03, 10.72], [6.054, 7.899, 10.239], [2.664, 3.231, 11.406], [7.81, 8.662, 6.739], [7.625, 8.585, 8.372], [8.726, 6.981, 10.689], [1.606, 6.223, 12.035], [6.623, 9.183, 9.517], [8.011, 5.58, 8.166], [2.859, 3.557, 5.705], [8.404, 7.239, 6.211], [9.023, 6.603, 12.267], [5.014, 1.647, 7.18], [8.503, 7.546, 13.417], [2.276, 2.89, 9.85], [6.356, 9.006, 6.107], [0.539, 3.223, 7.902], [4.599, 8.04, 7.906], [5.669, 2.531, 11.139], [9.106, 4.509, 10.152], [4.073, 8.329, 11.767], [5.016, 5.669, 5.857], [3.93, 6.607, 8.332], [8.347, 0.671, 12.935], [1.241, 7.35, 9.171], [2.149, 4.732, 11.785], [9.648, 1.973, 6.173], [4.716, 5.544, 7.434], [2.623, 9.726, 13.384], [10.43, 6.488, 8.89], [6.643, 5.344, 5.773], [5.637, 10.237, 8.696], [2.336, 6.854, 8.09], [2.965, 3.714, 7.316], [6.07, 1.26, 8.327], [9.333, 2.805, 11.958], [4.957, 7.093, 11.109], [10.417, 3.417, 6.383], [4.815, 8.59, 6.377], [8.868, 2.178, 13.395], [9.85, 0.458, 8.416], [0.495, 0.254, 10.968], [6.701, 9.451, 13.413], [4.194, 8.297, 14.632], [1.648, 7.148, 10.708], [3.967, 4.629, 5.11], [7.546, 1.38, 7.68], [0.984, 8.976, 8.982], [6.982, 0.023, 12.25], [3.644, 0.997, 6.592], [3.87, 9.921, 6.162], [9.304, 4.615, 6.153], [2.112, 2.198, 12.494], [1.226, 3.705, 5.401], [9.002, 5.941, 9.422], [8.368, 4.0, 11.497], [8.76, 9.914, 6.334], [3.258, 1.998, 5.345], [0.278, 10.287, 9.519], [5.46, 6.207, 12.298], [5.752, 2.192, 9.569], [6.852, 3.576, 11.302], [10.275, 1.967, 14.183], [2.073, 2.758, 8.268], [6.547, 7.543, 18.2], [3.248, 9.062, 22.068], [8.49, 3.635, 18.589], [7.821, 3.072, 14.132], [1.496, 7.948, 22.354], [1.425, 5.187, 19.943], [1.705, 0.788, 15.262], [8.766, 0.408, 15.839], [10.403, 9.556, 13.798], [8.239, 8.22, 16.14], [4.963, 2.425, 20.207], [0.318, 10.459, 17.772], [3.296, 1.213, 19.773], [3.214, 6.224, 19.758], [8.631, 10.356, 19.498], [10.247, 0.035, 23.457], [8.495, 4.133, 23.883], [4.994, 4.132, 23.89], [5.093, 3.742, 16.36], [8.498, 1.327, 23.832], [1.498, 9.387, 23.881], [4.974, 7.702, 20.252], [1.457, 7.705, 20.217], [3.216, 2.369, 18.153], [10.246, 9.063, 22.068], [8.495, 9.385, 23.883], [4.996, 6.575, 23.833], [3.248, 5.282, 23.459], [10.243, 1.285, 21.872], [3.248, 0.032, 23.46], [1.493, 6.576, 23.826], [8.492, 2.318, 20.224], [1.492, 1.328, 23.829], [8.26, 8.734, 18.13], [10.202, 6.338, 19.701], [8.415, 7.675, 20.039], [6.746, 0.033, 23.459], [3.249, 3.813, 22.068], [8.494, 2.697, 22.357], [3.333, 9.924, 17.55], [6.742, 3.814, 22.069], [3.248, 1.286, 21.877], [4.997, 9.384, 23.886], [1.515, 3.742, 18.437], [6.741, 6.536, 21.877], [6.869, 4.836, 18.221], [6.744, 9.064, 22.067], [1.576, 2.449, 20.217], [10.246, 6.535, 21.873], [8.495, 7.948, 22.357], [6.745, 5.282, 23.461], [10.34, 0.927, 19.772], [3.186, 4.896, 18.151], [6.769, 6.203, 19.76], [4.892, 10.387, 19.884], [1.532, 8.914, 18.533], [1.499, 4.134, 23.883], [3.247, 6.536, 21.875], [5.0, 1.326, 23.835], [6.596, 10.052, 18.057], [8.498, 6.574, 23.827], [4.995, 3.757, 18.301], [4.952, 8.851, 18.592], [10.247, 3.811, 22.068], [4.996, 7.946, 22.358], [1.498, 2.697, 22.355], [10.247, 5.282, 23.456], [10.342, 2.355, 18.423], [6.774, 0.945, 19.704], [8.825, 3.026, 16.649], [4.995, 2.696, 22.36], [6.745, 1.288, 21.875], [8.546, 5.134, 20.085], [6.258, 6.859, 14.346], [10.155, 4.977, 18.096], [1.118, 3.377, 16.39], [8.289, 5.196, 12.59], [1.051, 0.528, 13.203], [4.984, 5.188, 19.898], [8.593, 9.379, 14.536], [3.204, 7.643, 18.308], [1.657, 10.357, 19.935], [2.42, 6.955, 13.226], [6.712, 1.907, 15.91], [3.192, 3.021, 15.202], [10.373, 1.542, 16.42], [9.791, 4.79, 15.536], [10.286, 7.845, 18.223], [6.707, 2.321, 18.317], [4.571, 0.984, 15.191], [3.367, 10.131, 15.493], [0.08, 6.186, 12.542]]}, "structure_after_r2SCAN": {"cell_angstrom": [10.5, 10.5, 29.0], "elements": "O Si O Si O O O Si O O Si Si O O Si Si O Si O Si O O O O O O Si O O Si Si O Si O O O O O O O O O Si O Si Si Si Si O O O O O O O O Si Si O O O O Si Si O O Si O O O O Si O O Hf O Hf O O O O O O O Hf Hf O Hf O O O O O O O O O O O Hf O Hf O O O Hf Hf O Hf O Hf O O O O Hf O O O O O Hf Hf Hf O Hf O Hf O O O O O Hf Hf O Hf Hf Hf O Hf O Hf O O Sr O O O Zr O Zr O O O Sr Sr Zr Sr O O O Zr O", "tags": "10011010111001110001011000111001110010000001100101111000100010110011111012112111111111122212211122222221211122212221212122211111222121122221112211111111111111111111", "positions_angstrom": [[5.907, 1.313, 11.97], [8.084, 5.656, 6.538], [2.458, 1.23, 7.734], [3.436, 8.225, 13.188], [4.162, 6.272, 9.901], [4.621, 7.228, 5.443], [4.261, 3.319, 11.483], [8.967, 0.831, 7.122], [7.307, 10.019, 10.654], [6.077, 7.83, 10.203], [2.639, 3.226, 11.395], [7.81, 8.662, 6.739], [7.625, 8.585, 8.372], [8.675, 6.908, 10.674], [1.595, 6.232, 12.027], [6.587, 9.143, 9.492], [8.011, 5.58, 8.166], [2.859, 3.557, 5.705], [8.404, 7.239, 6.211], [8.99, 6.54, 12.244], [5.014, 1.647, 7.18], [8.271, 7.385, 13.354], [2.271, 2.88, 9.839], [6.356, 9.006, 6.107], [0.539, 3.223, 7.902], [4.599, 8.04, 7.906], [5.665, 2.651, 11.076], [9.192, 4.467, 10.057], [4.117, 8.3, 11.728], [5.016, 5.669, 5.857], [3.93, 6.607, 8.332], [8.376, 0.497, 12.722], [1.241, 7.35, 9.168], [2.001, 4.688, 11.782], [9.648, 1.973, 6.173], [4.716, 5.544, 7.434], [2.6, 9.619, 13.295], [10.43, 6.488, 8.89], [6.643, 5.344, 5.773], [5.637, 10.237, 8.696], [2.336, 6.854, 8.09], [2.965, 3.714, 7.316], [6.07, 1.26, 8.327], [9.236, 2.574, 11.618], [5.003, 7.04, 11.124], [10.417, 3.417, 6.383], [4.815, 8.59, 6.377], [8.819, 2.026, 13.098], [9.85, 0.458, 8.416], [0.524, 0.262, 10.932], [6.564, 9.524, 13.333], [4.207, 8.276, 14.622], [1.68, 7.139, 10.69], [3.967, 4.629, 5.11], [7.546, 1.38, 7.68], [0.984, 8.976, 8.982], [6.9, 0.04, 12.149], [3.644, 0.997, 6.592], [3.87, 9.921, 6.162], [9.304, 4.615, 6.153], [2.147, 2.145, 12.456], [1.226, 3.705, 5.401], [9.013, 5.917, 9.406], [8.398, 3.911, 11.353], [8.76, 9.914, 6.334], [3.258, 1.998, 5.345], [0.284, 10.287, 9.496], [5.484, 6.191, 12.352], [5.701, 2.227, 9.522], [6.829, 3.747, 11.106], [10.209, 1.897, 13.91], [2.073, 2.758, 8.268], [6.395, 7.572, 17.815], [3.124, 9.018, 21.645], [8.362, 3.655, 18.167], [7.679, 2.896, 13.698], [1.372, 7.904, 21.931], [1.309, 5.166, 19.535], [1.619, 0.74, 15.075], [8.657, 0.325, 15.624], [10.341, 9.434, 13.609], [8.115, 8.105, 15.882], [4.845, 2.39, 19.752], [0.243, 10.519, 17.46], [3.185, 1.156, 19.313], [3.088, 6.231, 19.316], [8.5, 10.374, 19.119], [10.123, -0.009, 23.034], [8.371, 4.088, 23.46], [4.87, 4.088, 23.467], [5.041, 3.888, 15.905], [8.374, 1.282, 23.409], [1.374, 9.342, 23.457], [4.837, 7.644, 19.843], [1.357, 7.654, 19.804], [3.142, 2.412, 17.716], [10.122, 9.018, 21.644], [8.371, 9.34, 23.46], [4.872, 6.531, 23.41], [3.124, 5.238, 23.036], [10.119, 1.241, 21.449], [3.124, -0.013, 23.036], [1.369, 6.532, 23.402], [8.345, 2.326, 19.803], [1.368, 1.284, 23.406], [8.129, 8.759, 17.806], [10.084, 6.327, 19.285], [8.275, 7.663, 19.635], [6.622, -0.011, 23.036], [3.125, 3.768, 21.645], [8.371, 2.653, 21.934], [3.212, 10.118, 17.451], [6.618, 3.769, 21.646], [3.124, 1.241, 21.454], [4.873, 9.339, 23.463], [1.417, 3.738, 18.049], [6.617, 6.492, 21.454], [6.768, 4.896, 17.76], [6.62, 9.02, 21.644], [1.484, 2.41, 19.762], [10.122, 6.49, 21.449], [8.371, 7.904, 21.933], [6.621, 5.237, 23.038], [10.22, 0.939, 19.379], [3.05, 4.939, 17.7], [6.64, 6.196, 19.341], [4.815, 10.364, 19.602], [1.406, 8.941, 18.218], [1.375, 4.09, 23.459], [3.124, 6.492, 21.452], [4.876, 1.282, 23.412], [6.447, 10.086, 17.682], [8.374, 6.529, 23.404], [4.88, 3.785, 17.865], [4.84, 8.877, 18.276], [10.123, 3.766, 21.644], [4.872, 7.901, 21.935], [1.374, 2.652, 21.932], [10.123, 5.238, 23.033], [10.186, 2.408, 18.05], [6.636, 0.985, 19.305], [8.718, 3.064, 16.21], [4.871, 2.651, 21.936], [6.621, 1.243, 21.452], [8.426, 5.128, 19.66], [6.119, 6.531, 14.638], [10.05, 5.013, 17.677], [1.012, 3.374, 16.015], [8.551, 5.008, 12.54], [1.015, 0.401, 13.073], [4.858, 5.162, 19.447], [8.479, 9.282, 14.316], [3.085, 7.704, 17.872], [1.502, 10.328, 19.644], [2.518, 6.863, 13.189], [6.618, 1.871, 15.539], [3.093, 3.025, 14.871], [10.251, 1.557, 16.098], [9.795, 4.861, 15.199], [10.159, 7.899, 17.87], [6.587, 2.373, 17.892], [4.453, 1.002, 14.966], [3.302, 10.145, 15.361], [0.09, 6.397, 12.577]]}, "run_times": ["melt and quench of 2 cells with the learned potential PET-MAD, 64 runs (164 atoms): 3,184 to 4,962 s each on 4 vCPUs (AMD EPYC, Intel Xeon).", "r²SCAN relaxation, 128 runs (164 atoms): 120 to 1,260 s each on 16 vCPUs (AMD EPYC, Intel Xeon).", "HSE06 single point, 4 runs (164 atoms): 461 to 1,024 s each on 16 vCPUs (AMD EPYC, Intel Xeon)."]}